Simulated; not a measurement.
{"material": "In₀.₈₁₂₅Ga₀.₁₈₇₅P/Zn₀.₆₂₅Cd₀.₃₇₅Se on InP(110)", "family": "junctions between semiconductors of different families", "design": {"substrate": "InP", "face": "110", "first": "In0.8125Ga0.1875P", "second": "Zn0.625Cd0.375Se"}, "junction": "In₀.₈₁₂₅Ga₀.₁₈₇₅P/Zn₀.₆₂₅Cd₀.₃₇₅Se on InP(110)", "substrate": "InP", "face": "110", "method": "VASP. Each layer is strained to the substrate's lattice and relaxed in r²SCAN+rVV10. Its band edges are HSE06's, plus the shift that spin–orbit coupling gives the valence edge in r²SCAN. A superlattice of the two, relaxed in r²SCAN, lines them up. An alloy's conduction edge is the centre of its lowest unfolded valley. Its valence edge comes from the centre of its cell's three top levels, split again by the standard three-band formula, with its parents' calculated splitting under this strain and the cell's own strength of spin–orbit coupling.", "check_against_measurements": {"summary": "Against 14 measured junctions between families, the barrier for holes missed by 0.38 eV on average and by up to 0.75. Ten have germanium or its tin alloy as one side, six of them from one laboratory, and all ten steps came out too large in size. Only two join a III–V to a II–VI, and both came out about 0.2 eV too small. The other two, with silicon and copper chloride, came out 0.6 eV too small, and silicon-rich layers were left out of these rules after that was seen. Ten were measured on (001), where the offset depends on the interface's make-up, and all were calculated on (110). Barriers for electrons missed by 0.34 on average, their changes were no better than predicting none, and the gaps weren't scored.", "properties": {"barrier for holes": {"bar": "missed, with values 0.38 eV off on average against a bar of 0.34, though its error in a change is 0.17 where predicting no change has 0.49", "least_change_taken_as_resolved": "0.65 eV"}}, "failed": {"barrier for electrons": "an error in a change of 0.34 eV, against a bar of 0.17 and 0.33 for predicting no change"}}, "limits": "The atoms are at rest and the interfaces abrupt. Each layer is taken as coherent and uniform, whether or not it could be grown so. This method's gaps are mostly too small, by up to about 0.3 eV in cubic III–V compounds, 0.5 in cubic II–VI ones and 0.9 in ZnO, so it can close a narrow gap that is really open. Real interfaces between families mix and dope each other, which is left out. Against the centre of the top levels in cells of 256 atoms, in r²SCAN without spin–orbit coupling, an alloy's valence edge was mostly within 0.04 eV, but up to 0.12 too low in alloys of very unlike anions, whose highest, partly localised level lay up to 0.18 above it. The small cell also mixes the valleys, so the conduction edge can lie 0.3 eV above the cell's lowest level, and is then uncertain by about 0.1.", "definition": "A barrier is the step in energy that a carrier meets in passing from the first layer into the second, as the mean of the superlattice's two interfaces. For electrons it is the second layer's conduction edge less the first's, and for holes the first layer's valence edge less the second's.", "barriers_eV": {"HSE06": {"electrons": 0.002, "holes": 0.535}, "HSE06 with spin–orbit coupling": {"electrons": 0.002, "holes": 0.451}}, "alignment_as_calculated": "of type I, with both carriers in the first layer, though its smaller barrier is near enough to zero for the method's error to change the type", "first_layer": {"material": "In0.8125Ga0.1875P", "cell": "one special quasirandom structure of 32 atoms", "unstrained_a_by_Vegards_law_A": 5.801, "mean_strain_in_plane_percent": 1.45, "strain_along_growth_axis_percent": -0.95, "mean_tensile_stress_in_plane_GPa": 2.1, "mean_bond_lengths_A": {"Ga–P": 2.407, "In–P": 2.558}, "band_gap_eV": {"HSE06": 1.318, "HSE06 with spin–orbit coupling": 1.31}, "HSE06_valleys_above_conduction_edge_eV": {"Γ": [0.0], "L": [0.63, 0.63, 0.84, 0.84], "X": [0.94, 0.94, 0.9], "Δ": [0.98, 0.99, 0.96]}, "splitting_of_top_two_valence_bands_from_its_parents_under_this_strain_eV": 0.13, "small_cells_own_highest_level_above_the_valence_edge_eV": 0.006, "structure_before_relaxing": {"cell_A": [[8.323, 0.0, 0.0], [0.0, 11.77, 0.0], [0.0, 0.0, 8.133]], "symbols": ["In", "P", "In", "P", "In", "P", "In", "P", "In", "P", "In", "P", "In", "P", "In", "P", "In", "P", "In", "P", "Ga", "P", "Ga", "P", "In", "P", "In", "P", "Ga", "P", "In", "P"], "positions_A": [[0.0, 0.0, 1.017], [0.0, 1.471, 3.05], [2.081, 2.942, 3.05], [2.081, 4.414, 1.017], [0.0, 0.0, 5.083], [0.0, 1.471, 7.117], [2.081, 2.942, 7.117], [2.081, 4.414, 5.083], [0.0, 5.885, 1.017], [0.0, 7.356, 3.05], [2.081, 8.828, 3.05], [2.081, 10.299, 1.017], [0.0, 5.885, 5.083], [0.0, 7.356, 7.117], [2.081, 8.828, 7.117], [2.081, 10.299, 5.083], [4.161, 0.0, 1.017], [4.161, 1.471, 3.05], [6.242, 2.942, 3.05], [6.242, 4.414, 1.017], [4.161, 0.0, 5.083], [4.161, 1.471, 7.117], [6.242, 2.942, 7.117], [6.242, 4.414, 5.083], [4.161, 5.885, 1.017], [4.161, 7.356, 3.05], [6.242, 8.828, 3.05], [6.242, 10.299, 1.017], [4.161, 5.885, 5.083], [4.161, 7.356, 7.117], [6.242, 8.828, 7.117], [6.242, 10.299, 5.083]]}, "structure_after_relaxing": {"cell_A": [[8.323, 0.0, 0.0], [0.0, 11.77, 0.0], [0.0, 0.0, 8.126]], "symbols": ["In", "P", "In", "P", "In", "P", "In", "P", "In", "P", "In", "P", "In", "P", "In", "P", "In", "P", "In", "P", "Ga", "P", "Ga", "P", "In", "P", "In", "P", "Ga", "P", "In", "P"], "positions_A": [[-0.02, 0.021, 0.99], [0.004, 1.511, 3.054], [2.122, 2.93, 3.088], [2.086, 4.395, 1.018], [-0.016, 0.021, 5.097], [-0.107, 1.601, 7.092], [2.112, 2.93, 7.073], [2.183, 4.511, 5.082], [-0.024, 5.845, 0.997], [-0.006, 7.366, 3.057], [2.123, 8.819, 3.09], [2.089, 10.311, 1.008], [-0.018, 5.848, 5.095], [0.001, 7.394, 7.099], [2.121, 8.822, 7.074], [2.188, 10.43, 5.094], [4.18, 0.009, 0.996], [4.164, 1.393, 3.145], [6.206, 2.928, 3.081], [6.226, 4.306, 0.916], [4.184, 0.028, 5.098], [4.258, 1.483, 7.015], [6.2, 2.941, 7.07], [6.14, 4.423, 5.171], [4.177, 5.836, 1.001], [4.176, 7.247, 3.149], [6.207, 8.81, 3.088], [6.233, 10.281, 1.016], [4.176, 5.851, 5.101], [4.163, 7.275, 7.015], [6.204, 8.815, 7.071], [6.14, 10.401, 5.08]]}}, "second_layer": {"material": "Zn0.625Cd0.375Se", "cell": "one special quasirandom structure of 32 atoms", "unstrained_a_by_Vegards_law_A": 5.823, "mean_strain_in_plane_percent": 1.06, "strain_along_growth_axis_percent": -0.96, "mean_tensile_stress_in_plane_GPa": 1.2, "mean_bond_lengths_A": {"Cd–Se": 2.637, "Zn–Se": 2.473}, "band_gap_eV": {"HSE06": 1.854, "HSE06 with spin–orbit coupling": 1.764}, "HSE06_valleys_above_conduction_edge_eV": {"Γ": [0.0], "L": [1.47, 1.47, 1.59, 1.59], "X": [1.96, 1.96, 1.88], "Δ": [2.08, 2.08, 2.04]}, "splitting_of_top_two_valence_bands_from_its_parents_under_this_strain_eV": 0.075, "small_cells_own_highest_level_above_the_valence_edge_eV": 0.006, "structure_before_relaxing": {"cell_A": [[8.323, 0.0, 0.0], [0.0, 11.77, 0.0], [0.0, 0.0, 8.183]], "symbols": ["Zn", "Se", "Zn", "Se", "Zn", "Se", "Zn", "Se", "Zn", "Se", "Zn", "Se", "Cd", "Se", "Cd", "Se", "Zn", "Se", "Zn", "Se", "Cd", "Se", "Zn", "Se", "Cd", "Se", "Zn", "Se", "Cd", "Se", "Cd", "Se"], "positions_A": [[0.0, 0.0, 1.023], [0.0, 1.471, 3.069], [2.081, 2.942, 3.069], [2.081, 4.414, 1.023], [0.0, 0.0, 5.114], [0.0, 1.471, 7.16], [2.081, 2.942, 7.16], [2.081, 4.414, 5.114], [0.0, 5.885, 1.023], [0.0, 7.356, 3.069], [2.081, 8.828, 3.069], [2.081, 10.299, 1.023], [0.0, 5.885, 5.114], [0.0, 7.356, 7.16], [2.081, 8.828, 7.16], [2.081, 10.299, 5.114], [4.161, 0.0, 1.023], [4.161, 1.471, 3.069], [6.242, 2.942, 3.069], [6.242, 4.414, 1.023], [4.161, 0.0, 5.114], [4.161, 1.471, 7.16], [6.242, 2.942, 7.16], [6.242, 4.414, 5.114], [4.161, 5.885, 1.023], [4.161, 7.356, 3.069], [6.242, 8.828, 3.069], [6.242, 10.299, 1.023], [4.161, 5.885, 5.114], [4.161, 7.356, 7.16], [6.242, 8.828, 7.16], [6.242, 10.299, 5.114]]}, "structure_after_relaxing": {"cell_A": [[8.323, 0.0, 0.0], [0.0, 11.77, 0.0], [0.0, 0.0, 8.156]], "symbols": ["Zn", "Se", "Zn", "Se", "Zn", "Se", "Zn", "Se", "Zn", "Se", "Zn", "Se", "Cd", "Se", "Cd", "Se", "Zn", "Se", "Zn", "Se", "Cd", "Se", "Zn", "Se", "Cd", "Se", "Zn", "Se", "Cd", "Se", "Cd", "Se"], "positions_A": [[0.0, 0.057, 1.048], [-0.0, 1.477, 3.058], [2.046, 2.862, 3.027], [1.962, 4.313, 1.041], [-0.0, 0.054, 5.067], [-0.0, 1.432, 7.138], [2.045, 2.866, 7.179], [2.081, 4.185, 5.09], [-0.0, 5.813, 1.071], [0.0, 7.455, 2.931], [2.045, 8.904, 3.014], [2.08, 10.476, 1.117], [-0.0, 5.813, 5.019], [-0.0, 7.218, 7.24], [2.034, 8.879, 7.18], [1.958, 10.347, 5.0], [4.161, 0.061, 1.054], [4.161, 1.592, 2.952], [6.276, 2.862, 3.027], [6.361, 4.313, 1.041], [4.161, 0.041, 5.081], [4.161, 1.552, 7.255], [6.278, 2.866, 7.179], [6.242, 4.185, 5.09], [4.161, 5.797, 1.084], [4.161, 7.588, 3.047], [6.278, 8.904, 3.014], [6.243, 10.476, 1.117], [4.161, 5.811, 5.018], [4.161, 7.354, 7.131], [6.289, 8.879, 7.18], [6.364, 10.347, 5.0]]}}, "superlattice_before_relaxing": {"cell_A": [[8.323, 0.0, 0.0], [0.0, 11.77, 0.0], [0.0, 0.0, 32.565]], "symbols": ["In", "P", "In", "P", "In", "P", "In", "P", "In", "P", "In", "P", "In", "P", "In", "P", "In", "P", "In", "P", "Ga", "P", "Ga", "P", "In", "P", "In", "P", "Ga", "P", "In", "P", "In", "P", "In", "P", "In", "P", "In", "P", "In", "P", "In", "P", "In", "P", "In", "P", "In", "P", "In", "P", "Ga", "P", "Ga", "P", "In", "P", "In", "P", "Ga", "P", "In", "P", "Zn", "Se", "Zn", "Se", "Zn", "Se", "Zn", "Se", "Zn", "Se", "Zn", "Se", "Cd", "Se", "Cd", "Se", "Zn", "Se", "Zn", "Se", "Cd", "Se", "Zn", "Se", "Cd", "Se", "Zn", "Se", "Cd", "Se", "Cd", "Se", "Zn", "Se", "Zn", "Se", "Zn", "Se", "Zn", "Se", "Zn", "Se", "Zn", "Se", "Cd", "Se", "Cd", "Se", "Zn", "Se", "Zn", "Se", "Cd", "Se", "Zn", "Se", "Cd", "Se", "Zn", "Se", "Cd", "Se", "Cd", "Se"], "positions_A": [[8.303, 0.021, 0.99], [0.004, 1.511, 3.054], [2.122, 2.93, 3.088], [2.086, 4.395, 1.018], [8.307, 0.021, 5.097], [8.215, 1.601, 7.092], [2.112, 2.93, 7.073], [2.183, 4.511, 5.082], [8.299, 5.845, 0.997], [8.316, 7.366, 3.057], [2.123, 8.819, 3.09], [2.089, 10.311, 1.008], [8.305, 5.848, 5.095], [0.001, 7.394, 7.099], [2.121, 8.822, 7.074], [2.188, 10.43, 5.094], [4.18, 0.009, 0.996], [4.164, 1.393, 3.145], [6.206, 2.928, 3.081], [6.226, 4.306, 0.916], [4.184, 0.028, 5.098], [4.258, 1.483, 7.015], [6.2, 2.941, 7.07], [6.14, 4.423, 5.171], [4.177, 5.836, 1.001], [4.176, 7.247, 3.149], [6.207, 8.81, 3.088], [6.233, 10.281, 1.016], [4.176, 5.851, 5.101], [4.163, 7.275, 7.015], [6.204, 8.815, 7.071], [6.14, 10.401, 5.08], [8.303, 0.021, 9.116], [0.004, 1.511, 11.18], [2.122, 2.93, 11.215], [2.086, 4.395, 9.144], [8.307, 0.021, 13.223], [8.215, 1.601, 15.218], [2.112, 2.93, 15.199], [2.183, 4.511, 13.208], [8.299, 5.845, 9.123], [8.316, 7.366, 11.184], [2.123, 8.819, 11.216], [2.089, 10.311, 9.134], [8.305, 5.848, 13.222], [0.001, 7.394, 15.225], [2.121, 8.822, 15.2], [2.188, 10.43, 13.221], [4.18, 0.009, 9.123], [4.164, 1.393, 11.271], [6.206, 2.928, 11.207], [6.226, 4.306, 9.042], [4.184, 0.028, 13.224], [4.258, 1.483, 15.142], [6.2, 2.941, 15.196], [6.14, 4.423, 13.298], [4.177, 5.836, 9.128], [4.176, 7.247, 11.276], [6.207, 8.81, 11.215], [6.233, 10.281, 9.142], [4.176, 5.851, 13.228], [4.163, 7.275, 15.141], [6.204, 8.815, 15.197], [6.14, 10.401, 13.206], [0.0, 0.057, 17.301], [0.0, 1.477, 19.31], [2.046, 2.862, 19.28], [1.962, 4.313, 17.294], [8.323, 0.054, 21.32], [0.0, 1.432, 23.391], [2.045, 2.866, 23.432], [2.081, 4.185, 21.343], [0.0, 5.813, 17.324], [0.0, 7.455, 19.184], [2.045, 8.904, 19.267], [2.08, 10.476, 17.369], [0.0, 5.813, 21.271], [0.0, 7.218, 23.492], [2.034, 8.879, 23.433], [1.958, 10.347, 21.253], [4.161, 0.061, 17.307], [4.161, 1.592, 19.205], [6.276, 2.862, 19.28], [6.361, 4.313, 17.294], [4.161, 0.041, 21.334], [4.161, 1.552, 23.508], [6.278, 2.866, 23.432], [6.242, 4.185, 21.343], [4.161, 5.797, 17.336], [4.161, 7.588, 19.3], [6.278, 8.904, 19.267], [6.243, 10.476, 17.369], [4.161, 5.811, 21.271], [4.161, 7.354, 23.384], [6.289, 8.879, 23.433], [6.364, 10.347, 21.253], [0.0, 0.057, 25.457], [0.0, 1.477, 27.466], [2.046, 2.862, 27.436], [1.962, 4.313, 25.45], [8.323, 0.054, 29.476], [0.0, 1.432, 31.547], [2.045, 2.866, 31.588], [2.081, 4.185, 29.499], [0.0, 5.813, 25.48], [0.0, 7.455, 27.34], [2.045, 8.904, 27.423], [2.08, 10.476, 25.525], [0.0, 5.813, 29.427], [0.0, 7.218, 31.648], [2.034, 8.879, 31.589], [1.958, 10.347, 29.409], [4.161, 0.061, 25.463], [4.161, 1.592, 27.361], [6.276, 2.862, 27.436], [6.361, 4.313, 25.45], [4.161, 0.041, 29.49], [4.161, 1.552, 31.664], [6.278, 2.866, 31.588], [6.242, 4.185, 29.499], [4.161, 5.797, 25.492], [4.161, 7.588, 27.456], [6.278, 8.904, 27.423], [6.243, 10.476, 25.525], [4.161, 5.811, 29.427], [4.161, 7.354, 31.54], [6.289, 8.879, 31.589], [6.364, 10.347, 29.409]]}, "superlattice_after_relaxing": {"cell_A": [[8.323, 0.0, 0.0], [0.0, 11.77, 0.0], [0.0, 0.0, 32.565]], "symbols": ["In", "P", "In", "P", "In", "P", "In", "P", "In", "P", "In", "P", "In", "P", "In", "P", "In", "P", "In", "P", "Ga", "P", "Ga", "P", "In", "P", "In", "P", "Ga", "P", "In", "P", "In", "P", "In", "P", "In", "P", "In", "P", "In", "P", "In", "P", "In", "P", "In", "P", "In", "P", "In", "P", "Ga", "P", "Ga", "P", "In", "P", "In", "P", "Ga", "P", "In", "P", "Zn", "Se", "Zn", "Se", "Zn", "Se", "Zn", "Se", "Zn", "Se", "Zn", "Se", "Cd", "Se", "Cd", "Se", "Zn", "Se", "Zn", "Se", "Cd", "Se", "Zn", "Se", "Cd", "Se", "Zn", "Se", "Cd", "Se", "Cd", "Se", "Zn", "Se", "Zn", "Se", "Zn", "Se", "Zn", "Se", "Zn", "Se", "Zn", "Se", "Cd", "Se", "Cd", "Se", "Zn", "Se", "Zn", "Se", "Cd", "Se", "Zn", "Se", "Cd", "Se", "Zn", "Se", "Cd", "Se", "Cd", "Se"], "positions_A": [[8.33, -0.01, 1.127], [0.007, 1.558, 3.111], [2.126, 2.965, 3.092], [2.083, 4.304, 0.933], [8.307, 0.032, 5.137], [8.214, 1.61, 7.136], [2.108, 2.944, 7.103], [2.182, 4.531, 5.107], [8.331, 5.751, 1.134], [8.324, 7.386, 3.093], [2.129, 8.833, 3.14], [2.09, 10.326, 1.078], [8.305, 5.873, 5.146], [0.001, 7.411, 7.154], [2.118, 8.839, 7.127], [2.19, 10.443, 5.149], [4.165, -0.018, 1.18], [4.166, 1.438, 3.247], [6.208, 2.962, 3.142], [6.248, 4.307, 0.976], [4.188, 0.039, 5.17], [4.258, 1.499, 7.077], [6.202, 2.953, 7.122], [6.142, 4.447, 5.234], [4.162, 5.742, 1.131], [4.174, 7.254, 3.198], [6.206, 8.828, 3.097], [6.243, 10.337, 1.056], [4.176, 5.868, 5.155], [4.161, 7.297, 7.059], [6.207, 8.833, 7.115], [6.141, 10.404, 5.115], [8.302, 0.04, 9.169], [0.005, 1.532, 11.233], [2.121, 2.955, 11.264], [2.086, 4.406, 9.182], [8.311, 0.044, 13.28], [8.222, 1.553, 15.324], [2.103, 2.875, 15.215], [2.184, 4.525, 13.278], [8.301, 5.858, 9.178], [8.317, 7.371, 11.245], [2.122, 8.827, 11.255], [2.087, 10.329, 9.184], [8.308, 5.872, 13.304], [-0.001, 7.372, 15.344], [2.1, 8.799, 15.174], [2.184, 10.453, 13.25], [4.178, 0.024, 9.18], [4.163, 1.414, 11.319], [6.209, 2.946, 11.251], [6.227, 4.322, 9.089], [4.185, 0.053, 13.273], [4.263, 1.455, 15.214], [6.223, 2.87, 15.166], [6.145, 4.436, 13.347], [4.177, 5.848, 9.158], [4.177, 7.254, 11.296], [6.208, 8.82, 11.254], [6.234, 10.298, 9.188], [4.177, 5.873, 13.258], [4.162, 7.313, 15.132], [6.223, 8.795, 15.178], [6.147, 10.427, 13.239], [-0.033, 0.106, 17.179], [-0.007, 1.442, 19.267], [2.038, 2.837, 19.278], [1.961, 4.42, 17.394], [8.314, 0.047, 21.285], [-0.003, 1.422, 23.354], [2.044, 2.851, 23.41], [2.081, 4.162, 21.328], [-0.026, 5.934, 17.184], [-0.011, 7.448, 19.169], [2.035, 8.901, 19.214], [2.079, 10.451, 17.277], [-0.002, 5.784, 21.227], [-0.002, 7.203, 23.438], [2.034, 8.863, 23.373], [1.953, 10.344, 21.196], [4.188, 0.086, 17.117], [4.154, 1.561, 19.094], [6.272, 2.84, 19.217], [6.345, 4.323, 17.237], [4.152, 0.045, 21.256], [4.159, 1.535, 23.451], [6.273, 2.854, 23.381], [6.235, 4.162, 21.28], [4.178, 5.899, 17.205], [4.155, 7.585, 19.268], [6.274, 8.886, 19.251], [6.237, 10.404, 17.308], [4.157, 5.792, 21.221], [4.159, 7.333, 23.341], [6.283, 8.861, 23.382], [6.352, 10.349, 21.212], [-0.001, 0.042, 25.41], [0.001, 1.46, 27.416], [2.049, 2.847, 27.388], [1.962, 4.304, 25.412], [8.325, 0.023, 29.413], [0.001, 1.473, 31.452], [2.055, 2.93, 31.599], [2.086, 4.162, 29.444], [-0.004, 5.799, 25.425], [0.0, 7.44, 27.279], [2.047, 8.887, 27.373], [2.081, 10.457, 25.471], [0.001, 5.765, 29.332], [0.004, 7.233, 31.517], [2.056, 8.894, 31.596], [1.964, 10.313, 29.367], [4.163, 0.049, 25.409], [4.162, 1.572, 27.314], [6.275, 2.849, 27.389], [6.357, 4.299, 25.4], [4.164, 0.01, 29.439], [4.165, 1.564, 31.601], [6.272, 2.944, 31.629], [6.241, 4.158, 29.456], [4.162, 5.788, 25.458], [4.161, 7.564, 27.438], [6.276, 8.883, 27.371], [6.241, 10.457, 25.475], [4.165, 5.779, 29.403], [4.166, 7.292, 31.561], [6.276, 8.893, 31.584], [6.363, 10.314, 29.36]]}, "run_times": ["r²SCAN+rVV10 relaxation of a strained layer in VASP, 2 runs (32 atoms): 1,980 to 2,180 s each on 16 vCPUs (AMD EPYC).", "r²SCAN and HSE06 levels of a strained layer in VASP, 2 runs (32 atoms): 1,757 to 2,403 s each on 16 vCPUs (AMD EPYC).", "r²SCAN levels of a strained layer, without and with spin–orbit coupling, in VASP, 2 runs (32 atoms): 610 to 625 s each on 16 vCPUs (AMD EPYC, Intel Xeon).", "r²SCAN relaxation of the superlattice in VASP (128 atoms): 2,261 s on 60 vCPUs (AMD EPYC)."]}